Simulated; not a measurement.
{"formula": "ZrNi6Ga6", "space_group": "Immm", "property": "magnetic moments under pressure", "method": {"name": "r²SCAN, from cells of slightly less and more volume with the shape and atoms relaxed, at 0 K", "program": "dft", "known_error": "In our tests of r²SCAN on three strongly magnetic metals, the net moment's fall with pressure was within 12% of the measured one in two of them, but three times too small in YFe₂, and in 29 crystals whose d ln m/d ln V was 1 or more, another meta-GGA found no magnetic order in half, and typically differed by a factor of two in the rest."}, "caution": "The crystal's structure or ground state is in some doubt; see the notes after the results.", "structure": {"cell": {"a": 4.927, "b": 8.095, "c": 8.507}, "sites": [["Zr", "2a", 0, 0, 0], ["Ni", "4h", 0, 0.261, 0.5], ["Ni", "8k", 0.25, 0.25, 0.25], ["Ga", "4g", 0, 0.3388, 0], ["Ga", "4i", 0, 0, 0.3425], ["Ga", "4j", 0.5, 0, 0.1798]], "relaxed_in": "r²SCAN", "starting_structure": "a calculated one from the Alexandria database"}, "values": {"log_moment_slope_with_log_volume": 3.84, "hydrostatic_bulk_modulus_GPa": 161}, "ground_state": {"method": "r²SCAN", "program": "dft", "energy_above_hull_meV_per_atom": 13, "magnetic_order": "ferromagnetic", "kind_of_order_is_decided_in_this_method": false}, "notes_on_the_results": {"notes": ["With 2% less and more volume (steps of 0.02 in ln V), and the shape and atoms relaxed, in the same magnetic order, the pressure changes by +3.37 and −3.06 GPa, which is a bulk modulus of 161 GPa. Each 1% of volume changes a by 0.38%, b by 0.26% and c by 0.36%.", "The integral of the spin density's size, which is 0.10 μB per atom, changes by −7.42% when squeezed and by +7.95% when stretched, so d ln m/d ln V is 3.84. The net moment changes by −0.077 and +0.084 μB per formula unit.", "The remaining notes are on the crystal's structure and ground state.", "The magnetic order is undecided, since the lowest states are too close to rank with confidence. DFT often gives a metal weak moments that the real one lacks, so this one's may not be real."]}, "run_times": {"this_property": ["r²SCAN relaxation in a fixed cell, 8 runs (13 atoms, 540 k-points, spin-polarised): from 16 s (2 steps) to 88 s (3 steps) on 16 vCPUs, summing to 7.7 min."]}}